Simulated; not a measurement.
{"material": "amorphous Si₅₁Al₃₈P₁₁ oxide", "nominal_atomic_percent": {"Al": 13.26, "O": 65.1, "P": 3.84, "Si": 17.8}, "how_its_cells_were_made": "The learned potential PET-MAD-S 1.6 cooled 6 melts of about 101 atoms (starting temperature 4100 to 4500 K) at 90 to 98 K/ps, with its pressure corrected to DFT's, to 45% of their starting temperature, and then to 300 K in a few ps. VASP, in r²SCAN+rVV10 without spin, then relaxed each glass's atoms and volume at 0 K. Springs kept the hot anions from pairing. So fast a quench leaves more disorder than a real glass has, and the composition may really crystallise or unmix.", "cell": "Number 5 of 6. One cell's values scatter about the glass's.", "atoms_in_the_cell": {"Al": 13, "O": 63, "P": 3, "Si": 18}, "structure": {"method": "A learned potential's quench, last relaxed in r²SCAN+rVV10 by our DFT code.", "cubic_cell_side_angstrom": 10.826, "positions_angstrom": {"Al": [[6.45, 0.11, 7.21], [10.47, 8.6, 3.07], [7.82, 8.61, 8.55], [2.67, 4.34, 8.35], [5.56, 3.81, 3.81], [5.68, 7.19, 3.62], [1.86, 1.12, 8.67], [1.03, 6.88, 9.39], [3.27, 5.2, 3.43], [8.82, 6.66, 10.22], [6.87, 2.41, 9.38], [2.68, 10.2, 3.09], [10.76, 3.54, 0.8]], "O": [[10.04, 2.07, 6.49], [3.57, 3.48, 3.48], [8.36, 1.54, 8.97], [5.87, 3.53, 5.52], [9.42, 5.22, 4.03], [6.67, 10.04, 8.88], [8.24, 5.73, 0.74], [3.87, 2.76, 0.93], [3.1, 8.59, 6.51], [0.16, 0.4, 8.61], [9.74, 10.82, 10.71], [0.26, 5.24, 0.97], [7.2, 8.51, 6.89], [10.41, 2.56, 10.23], [5.11, 10.11, 6.43], [0.47, 9.84, 6.34], [4.79, 8.11, 4.84], [5.57, 2.25, 2.92], [5.91, 1.79, 7.66], [1.33, 1.2, 5.25], [1.25, 8.59, 8.47], [0.94, 9.85, 3.65], [1.36, 7.34, 0.26], [0.9, 3.78, 5.33], [4.11, 3.79, 7.57], [7.56, 6.67, 8.93], [2.41, 3.71, 9.98], [3.42, 10.2, 4.66], [9.28, 3.53, 1.89], [7.24, 3.4, 0.01], [2.71, 5.67, 4.96], [5.76, 1.31, 10.18], [6.12, 6.15, 6.83], [10.26, 6.37, 9.38], [5.73, 8.18, 2.23], [9.58, 8.01, 4.39], [2.34, 1.29, 10.34], [1.43, 2.82, 1.3], [7.24, 4.26, 2.78], [7.11, 7.0, 4.51], [2.46, 5.76, 1.99], [8.46, 8.42, 10.37], [9.76, 0.32, 4.57], [2.65, 6.09, 9.27], [9.47, 9.22, 1.86], [1.65, 2.48, 7.59], [5.15, 5.85, 9.3], [1.53, 5.19, 7.39], [7.73, 0.67, 6.16], [3.08, 0.95, 2.57], [8.7, 6.38, 6.33], [3.18, 8.97, 2.04], [2.82, 10.64, 8.13], [8.57, 2.64, 4.42], [6.64, 4.02, 8.21], [0.34, 6.41, 5.53], [0.53, 7.18, 2.57], [9.43, 9.16, 8.14], [7.33, 10.44, 0.66], [4.92, 9.72, 0.16], [5.01, 5.54, 3.42], [4.21, 7.21, 0.43], [3.91, 8.28, 8.92]], "P": [[2.51, 2.63, 0.22], [4.18, 9.27, 5.58], [1.17, 6.39, 1.45]], "Si": [[4.02, 2.21, 2.52], [5.53, 3.26, 7.05], [9.66, 6.54, 5.02], [8.76, 9.71, 0.55], [9.76, 1.21, 9.66], [2.85, 9.07, 8.03], [0.43, 10.71, 4.97], [6.41, 5.67, 8.33], [7.25, 7.11, 6.09], [8.73, 3.91, 3.48], [0.03, 9.68, 7.87], [4.53, 8.58, 1.26], [8.92, 1.41, 5.46], [1.42, 5.28, 5.8], [3.99, 6.87, 9.73], [0.79, 2.43, 6.19], [7.82, 4.27, 1.17], [6.13, 10.62, 10.41]]}}, "density": {"method": "The volume that VASP's r²SCAN+rVV10 gave after the learned potential's quench.", "known_error": "It was 4% from the measured density (root mean square) in 45 oxide glasses and dense films.", "g_per_cm3": 2.56}, "thermal_conductivity": {"method": "Calculated by the harmonic theory of Allen and Feldman, in r²SCAN+rVV10 without spin, by our plane-wave PAW DFT code. That relaxed the cell's atoms again at its volume, to 0.003 eV/Å, and found its force constants by perturbation theory, at 500 eV and Γ. They were interpolated to 4×4×4 wavevectors, with the long-ranged forces of the Born charges. A mode's diffusivity sums its couplings to the others by the heat flux, and we gave that sum's delta function a Gaussian's standard deviation of 1.5 meV, which is four spacings of the lower half of the modes. The modes have Bose–Einstein statistics, and the structure is frozen at every temperature. Anharmonicity, the long free paths of sound waves, any electrons' heat and a film's interfaces are left out.", "known_error": "It usually reads low, and it failed its check on films. For about 55 bulk oxide glasses at room temperature, it gave a median 0.8 of the measured value, and 0.65 to 1.1 for eight in ten. About a quarter of those were measured as diffusivities, which we multiplied by our own heat capacities. For 19 oxide and nitride films the median was 0.8 too, but that range was 0.5 to 1.6, and it predicted the changes between one laboratory's films no better than assuming none. In–Zn and In–Ga–Zn oxides read 0.45 to 0.75, and no oxide of Hf or Zr could be checked. Other temperatures are nearly unchecked, and the cold values can be much lower still, as Si₃N₄'s was at 100 K.", "at_300_k_w_per_m_k": 0.972, "along_x_y_and_z_at_300_k_w_per_m_k": [0.879, 0.973, 1.06], "by_temperature_w_per_m_k": {"100 K": 0.46, "150 K": 0.658, "200 K": 0.797, "250 K": 0.898, "300 K": 0.972, "400 K": 1.07, "500 K": 1.13, "600 K": 1.17}}, "dielectric_response": {"method": "Perturbation theory in r²SCAN+rVV10 by our DFT code, on a shifted 2×2×2 mesh, with the ions' part from the harmonic modes at Γ. One soft mode can dominate that part in a cell.", "known_error": "These weren't themselves checked against measurements. In 356 oxide cells both constants were a median 2% above those of a method in VASP, whose static constant erred by about 25% against measured oxides. That one was 1.6 to 1.8 times too high for five of nine films with much La or Zr, and only 0.4 to 0.6 of the four highest measured constants, those of Nb₂O₅, SrTa₂O₆, LaLuO₃ and a bismuth borate.", "electronic_dielectric_constant": 2.38, "static_dielectric_constant": 5.62, "mean_born_charges_e": {"Al": 2.83, "O": -1.65, "P": 3.52, "Si": 3.15}}, "run_times": ["r²SCAN+rVV10 relaxation, perturbation theory with a field and Allen–Feldman sums in our DFT code (97 atoms): 343 s on 16 vCPUs (AMD EPYC)."]}